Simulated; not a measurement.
{"formula": "Ag2ZnCoF6", "space_group": "P2_1/c", "property": "magnetic ground state among collinear orders", "method": {"name": "r²SCAN+U (U = 2.3 eV on Co)", "program": "dft", "known_error": "On oxides and halides with a U in our tests, it told rightly whether a magnet has a net moment or is an antiferromagnet in 158 of 184, missed measured ordered moments by 0.3 μB on average, and gave an order to 10 of 11 that really have none. Its competing phases and elements may have used any of our builds. Put on one zero, their energies agreed within 0.13 meV per atom in nine of ten, but about one magnetic run in fifty ended in another state."}, "notes": ["The moments are spins alone, and a site's is that within a sphere whose radius is about 0.4 of its atom's shortest bond.", "In our tests on five chlorides and bromides, the gap in r²SCAN with a U was up to 1.5 eV too narrow. We have tested no fluoride, whose gap may be several eV too narrow."], "caution": "Some of these results are doubtful; see the notes after them.", "values": {"magnetic_order": "antiferromagnetic", "kind_of_order_is_decided_in_this_method": true, "net_moment_μB_per_formula_unit": 0.0, "site_moments_μB": {"Co": [2.65, -2.65]}, "list_of_orders": [{"order": "the ground state's order (spins opposed in 2/3 of the Co–Co pairs at 5.61 Å)", "energy_meV_per_magnetic_atom": -1.5}, {"order": "spins opposed in half of the Co–Co pairs at 5.61 Å", "energy_meV_per_magnetic_atom": -1.1}, {"order": "spins opposed in 1/3 of the Co–Co pairs at 5.61 Å", "energy_meV_per_magnetic_atom": -0.6}, {"order": "parallel spins", "energy_meV_per_magnetic_atom": 0}]}, "structure": {"cell": {"a": 5.626, "b": 5.623, "c": 9.706, "beta": 125.62}, "sites": [["Ag", "4e", 0.2583, 0.0326, 0.7501], ["Zn", "2a", 0, 0, 0], ["Co", "2d", 0.5, 0, 0.5], ["F", "4e", 0.1641, 0.0183, 0.2489], ["F", "4e", 0.2608, 0.7172, 0.0458], ["F", "4e", 0.3241, 0.217, 0.0427]], "relaxed_in": "r²SCAN+U (U = 2.3 eV on Co)", "starting_structure": "a calculated one from the Alexandria database"}, "ground_state": {"method": "r²SCAN+U", "program": "dft", "energy_above_hull_meV_per_atom": 0}, "notes_on_the_results": {"notes": ["By their coarse meshes of k-points, the list's energies can be several meV off.", "Spins are opposed in 2/3 of the Co–Co pairs at 5.61 Å and in none at 7.89 Å. The spins form alternating (1 1 −1) layers, 4.0 Å apart.", "This is the lowest state found from nine collinear starts. The list's distances and energies, per Co, are from rougher runs with fewer k-points, on the structure relaxed from parallel spins. With the full k-points, and relaxed only where that promised a gain, this state lies 1.5 meV per Co below parallel spins. Relaxing this order promised next to no gain, so its structure is the one to which the parallel start relaxed. The list leaves out the state without moments, which lies at +2763.", "The electrons with a U may settle in several states, and this is the lowest that a search found in this cell."]}}